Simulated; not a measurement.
{"material": "Ni₂Ge on In₂AsP(001)", "family": "semiconductors under one contact", "design": {"semiconductor": "In2AsP", "face": "(001)", "contact": "Ni2Ge"}, "name": "Ni₂Ge on In₂AsP(001)", "semiconductor": "In2AsP", "semiconductor_face": "(001)", "contact": "Ni2Ge", "contact_structure": "Co₂Si type", "contact_space_group": "Pnma", "spin": "none, so any magnetic order is left out", "terminating_element": null, "segregated_element": null, "method": "Periodic cells of alternating semiconductor and contact, each with two interfaces and its own orientation of the contact, which takes the strain. The learned potential PET-MAD chose each cell's endings and arrangement. Our DFT code then relaxed all but the semiconductor's middle in r²SCAN (PAW, 480 eV). A barrier joins r²SCAN's Fermi level to the bulk's HSE06 band edges through the electrostatic potential in that middle, with spin–orbit coupling in the valence edge. It and the interface energy are means of the cell's two interfaces. The interface energy is against the bulk semiconductor and the strained contact, whose strain energy is the learned potential's, at the chemical potentials given, which are in the middle of any range that is left free, and against the pure element for any added atoms. That with no reservoir has each cell at the potentials that favour it least, of those that the two crystals allow with the difference between the two mixed elements held as given. A relaxation has settled once its forces are under 0.12 eV/Å and the next step promises under 0.03 eV, or once they are under 0.35 eV/Å and two steps have gained under 0.03 eV.", "check_against_measurements": {"summary": "The calculated electron barriers were compared with 84 published values, for cleanly laid metals and a few silicides on 16 semiconductors, and their difference between two semiconductors under one contact was 0.42 eV off (root mean square), or 0.38 eV without two partly finished cases. Diamond, SiC, GaN and ZnO were then set aside, as their barriers had been 0.6 to 1.2 eV off in separate checks of changing the contact, and on the other eleven it was 0.30 eV off, against 0.58 eV for predicting none, with barriers that were 0.16 eV too low on average, and nearly 0.4 eV on ZnS, ZnTe and CdTe. The difference between two contacts on one III–V crystal was worse than predicting none, and so was that between two nitrides or other such compounds on Si or Ge. On Ge, counting a later comparison, six of the seven contacts that were calculated under 0.35 eV measure 0.49 to 0.60. The ordered alloys, InAs, GaSb, AlSb, AlP, BP, BAs, BeTe, CdSe, the polar faces of CdS, compound contacts on any of these but Si and Ge, hole barriers, interface energies and the effect of changing the face are unchecked.", "properties": {"electron barrier": {"bar": "missed, with an error in a change of 0.42 eV, against a bar of 0.40 and 1.50 for predicting no change, once two partly finished cases are counted", "least_change_taken_as_resolved": "0.45 eV"}}, "failed": {"a barrier's change between two contacts on one III–V crystal": "an error in a change of 0.22 eV, against a bar of 0.40 and 0.17 for predicting no change", "a barrier's change between two nitrides or other such compounds on Si or Ge": "an error in a change of 0.36 eV, against a bar of 0.40 and 0.26 for predicting no change"}}, "notes": ["arsenic's chemical potential is against its layers as r²SCAN relaxed them, which lie much further apart than in grey arsenic", "every interface is clean and at 0 K; the search lets the outer 3 to 4 Å of each crystal mix, which for a reactive metal can take up most or all of the contact, as that may be only 11 Å thick", "the search is short and can miss the lowest arrangement, and the barriers have no image lowering or band bending", "the k-mesh is shifted to leave out the zone's centre, so states at a band's very edge aren't sampled; a negative barrier means that the Fermi level lies in the band, and its size is rough", "VASP supplied the band edges' small steps from the k-mesh to the true extrema, and the spin–orbit shift", "the two mixed elements' chemical potentials differ as the energies of formation of InAs and InP do, or as nearly as the contact allows", "In₂AsP is an ordered crystal, which stands for the alloy with equal parts"], "caution": "Some of these results are doubtful; see the notes after them.", "electron_barrier_eV": 0.04, "hole_barrier_eV": 0.71, "hse06_band_gap_eV": 0.75, "interface_energy_J_per_m2": 0.89, "interface_energy_with_no_reservoir_J_per_m2": 1.08, "values_are": "means over the cells", "cells_without_a_result": 0, "barrier_standard_error_eV": 0.08, "barrier_standard_error_is": "from the 0.14 eV by which such a contact's cells usually scatter", "chemical_potentials_against_the_elements_eV": {"In": -0.37, "As": -0.39, "P": -0.37, "Ni": -0.19, "Ge": -0.39}, "cells": [{"contact_face": "(010)", "contact_strains_percent": [2.2, -3.6], "area_angstrom2": 108.3, "formula": "As30Ge40In54Ni84P29", "electron_barrier_eV": 0.05, "hole_barrier_eV": 0.7, "interface_energy_J_per_m2": 0.92, "k_mesh": [4, 2, 1], "largest_force_eV_per_angstrom": 0.075, "relaxation_settled": true, "thickest_mixed_layer_angstrom": 0.7, "contact_atoms": 124, "contact_atoms_over_3.6_angstrom_from_the_semiconductors": 77, "structure_from_the_learned_potential": {"lattice_angstrom": [[0.0, 8.496, 0.0], [-12.742, 0.0, 0.0], [-6.124, -2.152, 41.38]], "species": ["Ni", "Ni", "Ni", "Ni", "Ni", "Ge", "Ni", "Ni", "Ge", "Ni", "Ge", "Ni", "Ge", "Ni", "Ni", "Ge", "Ge", "Ni", "Ni", "Ni", "P", "Ni", "Ni", "Ge", "P", "Ni", "Ge", "Ni", "Ni", "Ni", "Ni", "Ge", "Ge", "Ni", "Ni", "Ni", "P", "P", "P", "In", "In", "In", "In", "In", "In", "As", "As", "As", "As", "As", "As", "In", "In", "In", "In", "In", "In", "P", "P", "P", "P", "P", "P", "In", "In", "In", "In", "In", "In", "As", "As", "As", "As", "As", "As", "In", "In", "In", "In", "In", "In", "P", "P", "P", "P", "P", "P", "In", "In", "In", "In", "In", "In", "As", "As", "As", "As", "As", "As", "In", "In", "In", "In", "In", "In", "P", "P", "P", "P", "P", "P", "In", "In", "In", "In", "In", "In", "As", "As", "As", "As", "As", "As", "In", "In", "In", "In", "In", "In", "P", "P", "P", "P", "P", "P", "In", "In", "In", "In", "In", "In", "As", "As", "As", "As", "As", "Ni", "As", "Ni", "Ni", "Ge", "Ni", "Ge", "Ni", "Ge", "Ge", "Ni", "Ni", "Ni", "Ni", "Ni", "Ge", "Ge", "Ni", "Ni", "Ge", "Ge", "Ni", "Ni", "Ni", "Ge", "Ge", "Ge", "Ge", "Ni", "Ni", "Ni", "Ni", "Ni", "Ni", "Ni", "Ni", "Ni", "Ni", "Ni", "Ni", "Ni", "Ni", "Ni", "Ge", "Ge", "Ge", "Ge", "Ge", "Ge", "Ni", "Ni", "Ni", "Ni", "Ni", "Ni", "Ge", "Ge", "Ge", "Ni", "Ni", "Ni", "Ni", "Ni", "Ni", "Ni", "Ni", "Ni", "Ni", "Ni", "Ni", "Ge", "Ge", "Ge", "Ni", "Ni", "Ni", "Ni", "Ni", "Ni", "Ge", "Ge", "Ge", "Ge", "Ge", "Ge", "Ni", "Ni", "Ni", "Ni", "Ni", "Ni"], "cartesian_positions_angstrom": [[-11.483, 7.402, -16.621], [-2.947, 4.579, -16.581], [-4.457, 1.122, -16.503], [-7.367, 1.574, -16.499], [-11.033, 2.352, -16.576], [-8.419, 3.721, -16.529], [-0.259, 3.895, -16.522], [-6.641, 5.216, -16.421], [-9.495, 0.55, -16.472], [-2.269, 8.064, -16.438], [-0.806, 6.192, -16.449], [-2.102, 2.156, -16.425], [-4.151, 6.596, -16.369], [-10.59, 4.948, -16.569], [-8.754, 6.766, -16.399], [-0.065, 0.855, -16.336], [-5.008, 3.48, -16.23], [-6.282, 7.713, -16.174], [-9.321, 2.371, -14.82], [-6.81, 3.392, -14.683], [-11.134, 3.661, -14.79], [-11.034, 0.592, -14.675], [-2.444, 6.099, -14.63], [-5.99, 1.044, -14.6], [-7.334, 6.346, -14.568], [-5.208, 5.647, -14.465], [-2.163, 3.714, -14.54], [-4.14, 8.088, -14.468], [-0.285, 7.623, -14.522], [-8.181, 8.465, -14.495], [-9.105, 4.951, -14.532], [-10.637, 6.756, -14.492], [-2.123, 0.797, -14.422], [-12.845, 5.0, -14.301], [-0.168, 2.376, -14.225], [-4.006, 2.241, -14.114], [-7.872, 1.963, -13.319], [-3.842, 6.476, -12.951], [-1.085, 6.395, -12.894], [-12.61, 0.551, -12.283], [-4.427, 3.936, -12.204], [-8.603, 4.355, -12.108], [-4.11, 0.482, -11.95], [-0.149, 3.845, -11.948], [-8.389, 8.298, -11.918], [-10.625, 8.444, -10.569], [-1.928, 0.165, -10.513], [-6.46, 4.265, -10.538], [-10.7, 4.178, -10.511], [-2.313, 4.205, -10.493], [-6.241, 8.496, -10.438], [-10.645, 6.328, -8.959], [-10.603, 2.063, -8.948], [-6.339, 6.346, -8.933], [-6.392, 2.16, -8.944], [-2.12, 6.419, -9.043], [-2.127, 2.171, -8.888], [-8.495, 6.372, -7.501], [-8.495, 2.124, -7.501], [-4.247, 6.372, -7.501], [-4.247, 2.124, -7.501], [0.0, 6.372, -7.501], [0.0, 2.124, -7.501], [-8.495, 8.496, -6.048], [-8.495, 4.248, -6.048], [-4.247, 8.496, -6.048], [-4.247, 4.248, -6.048], [0.0, 0.0, -6.048], [0.0, 4.248, -6.048], [-10.618, 8.496, -4.501], [-10.618, 4.248, -4.501], [-6.371, 8.496, -4.501], [-6.371, 4.248, -4.501], [-2.124, 8.496, -4.501], [-2.124, 4.248, -4.501], [-10.618, 6.372, -2.952], [-10.618, 2.124, -2.952], [-6.371, 6.372, -2.952], [-6.371, 2.124, -2.952], [-2.124, 6.372, -2.952], [-2.124, 2.124, -2.952], [-8.495, 6.372, -1.5], [-8.495, 2.124, -1.5], [-4.247, 6.372, -1.5], [-4.247, 2.124, -1.5], [0.0, 6.372, -1.5], [0.0, 2.124, -1.5], [-8.495, 8.496, -0.047], [-8.495, 4.248, -0.047], [-4.247, 8.496, -0.047], [-4.247, 4.248, -0.047], [0.0, 0.0, -0.047], [0.0, 4.248, -0.047], [-10.618, 8.496, 1.5], [-10.618, 4.248, 1.5], [-6.371, 8.496, 1.5], [-6.371, 4.248, 1.5], [-2.124, 8.496, 1.5], [-2.124, 4.248, 1.5], [-10.618, 6.372, 3.048], [-10.618, 2.124, 3.048], [-6.371, 6.372, 3.048], [-6.371, 2.124, 3.048], [-2.124, 6.372, 3.048], [-2.124, 2.124, 3.048], [-8.495, 6.372, 4.501], [-8.495, 2.124, 4.501], [-4.247, 6.372, 4.501], [-4.247, 2.124, 4.501], [0.0, 6.372, 4.501], [0.0, 2.124, 4.501], [-8.495, 8.496, 5.954], [-8.495, 4.248, 5.954], [-4.247, 8.496, 5.954], [-4.247, 4.248, 5.954], [0.0, 0.0, 5.954], [0.0, 4.248, 5.954], [-10.618, 8.496, 7.501], [-10.618, 4.248, 7.501], [-6.371, 8.496, 7.501], [-6.371, 4.248, 7.501], [-2.124, 8.496, 7.501], [-2.124, 4.248, 7.501], [-10.648, 6.394, 9.084], [-10.561, 2.129, 9.027], [-6.448, 6.374, 9.049], [-6.33, 2.101, 9.077], [-2.084, 6.367, 9.006], [-2.184, 2.126, 9.016], [-4.243, 6.054, 10.314], [-0.004, 2.406, 10.317], [-8.462, 2.076, 10.554], [-8.556, 6.489, 10.596], [-0.031, 6.531, 10.603], [-4.227, 1.903, 10.61], [-3.898, 8.07, 11.821], [-0.183, 0.357, 11.798], [-8.467, 4.269, 11.885], [-0.269, 4.365, 12.043], [-3.943, 4.073, 12.028], [-8.43, 0.083, 12.248], [-10.629, 4.083, 13.439], [-6.333, 4.495, 13.413], [-5.834, 7.046, 13.592], [-11.023, 1.409, 13.58], [-1.688, 1.694, 13.722], [-2.091, 4.176, 13.818], [-2.522, 6.653, 13.797], [-7.492, 8.333, 14.574], [-3.448, 2.189, 15.043], [-5.39, 0.977, 15.148], [-11.084, 5.538, 15.231], [-9.089, 6.799, 15.292], [-12.653, 1.176, 15.265], [-12.534, 7.324, 15.377], [-7.991, 1.975, 15.378], [-2.057, 8.348, 15.34], [-5.913, 3.357, 15.371], [-8.762, 4.237, 15.442], [-9.896, 0.562, 15.376], [-4.272, 6.896, 15.397], [-0.423, 4.253, 15.437], [-3.762, 4.505, 15.418], [-6.789, 5.901, 15.436], [-11.002, 2.992, 15.511], [-2.03, 1.643, 16.982], [-6.057, 7.364, 17.13], [-4.145, 0.346, 17.08], [-8.203, -0.029, 17.158], [-10.65, 7.392, 17.233], [-2.623, 6.936, 17.186], [-10.4, 4.436, 17.288], [-11.256, 1.236, 17.261], [-7.038, 4.145, 17.272], [-12.512, 5.658, 17.36], [-2.129, 4.593, 17.276], [-4.928, 5.276, 17.297], [-6.401, 1.792, 17.337], [-9.178, 2.391, 17.366], [-0.122, 2.935, 17.349], [-4.117, 2.919, 17.304], [-8.538, 5.9, 17.384], [-0.558, 8.242, 17.412], [-0.023, 1.282, 19.333], [-8.53, 4.066, 19.224], [-4.263, 6.952, 19.115], [-5.782, 3.538, 19.193], [-1.498, 6.371, 19.156], [-10.093, 0.675, 19.22], [-3.643, 4.578, 19.151], [-12.098, 7.414, 19.235], [-7.931, 1.707, 19.204], [-4.569, 1.49, 19.11], [-0.364, 4.295, 19.222], [-8.732, 7.278, 19.193], [-2.43, 0.24, 19.112], [-10.966, 3.08, 19.223], [-6.66, 5.896, 19.179], [-2.151, 2.748, 19.076], [-10.506, 5.712, 19.225], [-6.398, -0.04, 19.144], [-2.739, 6.99, 21.031], [-11.246, 1.322, 21.184], [-6.998, 4.167, 21.088], [-0.611, 8.042, 21.141], [-9.129, 2.38, 21.11], [-4.851, 5.205, 21.057], [-6.329, 1.815, 21.051], [-2.088, 4.652, 21.032], [-10.587, 7.495, 21.169], [-4.259, 0.242, 21.012], [0.004, 3.108, 21.196], [-8.523, 5.93, 21.079], [-3.898, 2.833, 21.041], [-12.425, 5.686, 21.089], [-8.173, 0.02, 21.152], [-1.815, 1.556, 21.065], [-10.331, 4.387, 21.123], [-6.068, 7.211, 21.077], [-0.005, 1.235, 23.098], [-8.528, 4.124, 22.97], [-4.281, 6.922, 22.885], [-5.759, 3.526, 22.967], [-1.591, 6.328, 22.985], [-10.034, 0.723, 23.1], [-3.594, 4.557, 22.945], [-12.159, 7.403, 23.056], [-7.849, 1.734, 22.953], [-4.592, 1.502, 22.911], [-0.219, 4.448, 23.096], [-8.84, 7.171, 23.027], [-2.469, 0.234, 22.971], [-10.912, 3.072, 23.065], [-6.7, 5.891, 22.978], [-1.983, 2.886, 22.96], [-10.666, 5.631, 23.059], [-6.359, -0.064, 23.034]]}, "structure_relaxed_in_r2scan": {"lattice_angstrom": [[0.0, 8.496, 0.0], [-12.742, 0.0, 0.0], [-6.154, -2.129, 41.397]], "species": ["Ni", "Ni", "Ni", "Ni", "Ni", "Ge", "Ni", "Ni", "Ge", "Ni", "Ge", "Ni", "Ge", "Ni", "Ni", "Ge", "Ge", "Ni", "Ni", "Ni", "P", "Ni", "Ni", "Ge", "P", "Ni", "Ge", "Ni", "Ni", "Ni", "Ni", "Ge", "Ge", "Ni", "Ni", "Ni", "P", "P", "P", "In", "In", "In", "In", "In", "In", "As", "As", "As", "As", "As", "As", "In", "In", "In", "In", "In", "In", "P", "P", "P", "P", "P", "P", "In", "In", "In", "In", "In", "In", "As", "As", "As", "As", "As", "As", "In", "In", "In", "In", "In", "In", "P", "P", "P", "P", "P", "P", "In", "In", "In", "In", "In", "In", "As", "As", "As", "As", "As", "As", "In", "In", "In", "In", "In", "In", "P", "P", "P", "P", "P", "P", "In", "In", "In", "In", "In", "In", "As", "As", "As", "As", "As", "As", "In", "In", "In", "In", "In", "In", "P", "P", "P", "P", "P", "P", "In", "In", "In", "In", "In", "In", "As", "As", "As", "As", "As", "Ni", "As", "Ni", "Ni", "Ge", "Ni", "Ge", "Ni", "Ge", "Ge", "Ni", "Ni", "Ni", "Ni", "Ni", "Ge", "Ge", "Ni", "Ni", "Ge", "Ge", "Ni", "Ni", "Ni", "Ge", "Ge", "Ge", "Ge", "Ni", "Ni", "Ni", "Ni", "Ni", "Ni", "Ni", "Ni", "Ni", "Ni", "Ni", "Ni", "Ni", "Ni", "Ni", "Ge", "Ge", "Ge", "Ge", "Ge", "Ge", "Ni", "Ni", "Ni", "Ni", "Ni", "Ni", "Ge", "Ge", "Ge", "Ni", "Ni", "Ni", "Ni", "Ni", "Ni", "Ni", "Ni", "Ni", "Ni", "Ni", "Ni", "Ge", "Ge", "Ge", "Ni", "Ni", "Ni", "Ni", "Ni", "Ni", "Ge", "Ge", "Ge", "Ge", "Ge", "Ge", "Ni", "Ni", "Ni", "Ni", "Ni", "Ni"], "cartesian_positions_angstrom": [[-11.436, 7.37, -16.635], [-2.881, 4.59, -16.591], [-4.469, 1.157, -16.517], [-7.358, 1.563, -16.512], [-11.036, 2.342, -16.583], [-8.376, 3.718, -16.545], [-0.251, 3.913, -16.521], [-6.63, 5.218, -16.422], [-9.491, 0.561, -16.486], [-2.285, 8.073, -16.444], [-0.809, 6.198, -16.448], [-2.076, 2.143, -16.41], [-4.138, 6.567, -16.362], [-10.504, 4.891, -16.63], [-8.771, 6.778, -16.369], [-0.044, 0.814, -16.33], [-4.965, 3.515, -16.22], [-6.275, 7.697, -16.172], [-9.341, 2.419, -14.813], [-6.796, 3.373, -14.675], [-11.174, 3.712, -14.849], [-10.992, 0.56, -14.672], [-2.463, 6.112, -14.544], [-5.991, 1.042, -14.62], [-7.363, 6.374, -14.553], [-5.263, 5.685, -14.457], [-2.193, 3.709, -14.53], [-4.131, 8.111, -14.504], [-0.23, 7.552, -14.543], [-8.2, 8.504, -14.498], [-9.094, 4.954, -14.527], [-10.631, 6.726, -14.473], [-2.106, 0.787, -14.42], [-12.91, 4.959, -14.286], [-0.148, 2.356, -14.278], [-4.021, 2.227, -14.132], [-7.87, 1.951, -13.33], [-3.928, 6.504, -12.935], [-1.03, 6.394, -12.861], [-12.604, 0.541, -12.328], [-4.443, 3.946, -12.26], [-8.59, 4.339, -12.128], [-4.109, 0.49, -11.971], [-0.159, 3.836, -11.958], [-8.427, 8.277, -11.944], [-10.651, 8.443, -10.564], [-1.926, 0.16, -10.52], [-6.457, 4.26, -10.543], [-10.695, 4.17, -10.523], [-2.333, 4.215, -10.501], [-6.264, 8.499, -10.472], [-10.646, 6.319, -8.967], [-10.599, 2.062, -8.954], [-6.338, 6.353, -8.946], [-6.398, 2.15, -8.956], [-2.12, 6.422, -9.05], [-2.129, 2.173, -8.9], [-8.495, 6.372, -7.501], [-8.495, 2.124, -7.501], [-4.247, 6.372, -7.501], [-4.247, 2.124, -7.501], [0.0, 6.372, -7.501], [0.0, 2.124, -7.501], [-8.495, 8.496, -6.048], [-8.495, 4.248, -6.048], [-4.247, 8.496, -6.048], [-4.247, 4.248, -6.048], [0.0, 0.0, -6.048], [0.0, 4.248, -6.048], [-10.618, 8.496, -4.501], [-10.618, 4.248, -4.501], [-6.371, 8.496, -4.501], [-6.371, 4.248, -4.501], [-2.124, 8.496, -4.501], [-2.124, 4.248, -4.501], [-10.618, 6.372, -2.952], [-10.618, 2.124, -2.952], [-6.371, 6.372, -2.952], [-6.371, 2.124, -2.952], [-2.124, 6.372, -2.952], [-2.124, 2.124, -2.952], [-8.495, 6.372, -1.5], [-8.495, 2.124, -1.5], [-4.247, 6.372, -1.5], [-4.247, 2.124, -1.5], [0.0, 6.372, -1.5], [0.0, 2.124, -1.5], [-8.495, 8.496, -0.047], [-8.495, 4.248, -0.047], [-4.247, 8.496, -0.047], [-4.247, 4.248, -0.047], [0.0, 0.0, -0.047], [0.0, 4.248, -0.047], [-10.618, 8.496, 1.5], [-10.618, 4.248, 1.5], [-6.371, 8.496, 1.5], [-6.371, 4.248, 1.5], [-2.124, 8.496, 1.5], [-2.124, 4.248, 1.5], [-10.618, 6.372, 3.048], [-10.618, 2.124, 3.048], [-6.371, 6.372, 3.048], [-6.371, 2.124, 3.048], [-2.124, 6.372, 3.048], [-2.124, 2.124, 3.048], [-8.495, 6.372, 4.501], [-8.495, 2.124, 4.501], [-4.247, 6.372, 4.501], [-4.247, 2.124, 4.501], [0.0, 6.372, 4.501], [0.0, 2.124, 4.501], [-8.495, 8.496, 5.954], [-8.495, 4.248, 5.954], [-4.247, 8.496, 5.954], [-4.247, 4.248, 5.954], [0.0, 0.0, 5.954], [0.0, 4.248, 5.954], [-10.618, 8.496, 7.501], [-10.618, 4.248, 7.501], [-6.371, 8.496, 7.501], [-6.371, 4.248, 7.501], [-2.124, 8.496, 7.501], [-2.124, 4.248, 7.501], [-10.655, 6.394, 9.092], [-10.552, 2.125, 9.035], [-6.44, 6.374, 9.056], [-6.327, 2.1, 9.091], [-2.08, 6.374, 9.018], [-2.188, 2.121, 9.026], [-4.234, 6.086, 10.323], [-0.002, 2.419, 10.301], [-8.46, 2.075, 10.569], [-8.554, 6.475, 10.586], [-0.034, 6.554, 10.612], [-4.223, 1.892, 10.619], [-3.877, 8.08, 11.878], [-0.171, 0.384, 11.791], [-8.474, 4.27, 11.905], [-0.275, 4.368, 12.044], [-3.914, 4.087, 12.009], [-8.386, 0.054, 12.241], [-10.648, 4.115, 13.425], [-6.299, 4.505, 13.352], [-5.877, 7.046, 13.564], [-11.045, 1.429, 13.605], [-1.716, 1.682, 13.679], [-2.088, 4.148, 13.815], [-2.481, 6.599, 13.817], [-7.508, 8.311, 14.588], [-3.453, 2.13, 15.063], [-5.425, 0.998, 15.115], [-11.085, 5.527, 15.258], [-9.112, 6.804, 15.304], [-12.674, 1.174, 15.266], [-12.552, 7.304, 15.368], [-8.008, 1.954, 15.404], [-2.051, 8.337, 15.357], [-5.947, 3.364, 15.346], [-8.741, 4.22, 15.452], [-9.91, 0.566, 15.407], [-4.266, 6.856, 15.36], [-0.416, 4.193, 15.438], [-3.769, 4.454, 15.412], [-6.784, 5.89, 15.44], [-10.977, 2.991, 15.507], [-2.014, 1.631, 16.984], [-6.038, 7.338, 17.132], [-4.19, 0.347, 17.079], [-8.183, -0.073, 17.159], [-10.686, 7.405, 17.234], [-2.651, 6.98, 17.215], [-10.407, 4.419, 17.296], [-11.277, 1.255, 17.263], [-7.01, 4.166, 17.275], [-12.545, 5.642, 17.341], [-2.178, 4.64, 17.288], [-4.87, 5.278, 17.31], [-6.418, 1.822, 17.324], [-9.182, 2.381, 17.388], [-0.13, 2.96, 17.388], [-4.102, 2.899, 17.309], [-8.554, 5.883, 17.39], [-0.549, 8.221, 17.427], [0.006, 1.261, 19.342], [-8.487, 4.032, 19.237], [-4.217, 6.93, 19.145], [-5.793, 3.553, 19.2], [-1.504, 6.406, 19.174], [-10.121, 0.686, 19.227], [-3.647, 4.55, 19.171], [-12.085, 7.395, 19.24], [-7.931, 1.675, 19.197], [-4.57, 1.505, 19.118], [-0.367, 4.339, 19.244], [-8.768, 7.282, 19.185], [-2.441, 0.278, 19.118], [-10.99, 3.114, 19.249], [-6.676, 5.935, 19.171], [-2.116, 2.762, 19.083], [-10.509, 5.688, 19.227], [-6.358, -0.032, 19.135], [-2.725, 7.039, 21.046], [-11.249, 1.35, 21.196], [-6.99, 4.204, 21.093], [-0.573, 8.047, 21.154], [-9.114, 2.361, 21.118], [-4.833, 5.199, 21.074], [-6.366, 1.861, 21.055], [-2.111, 4.704, 21.028], [-10.61, 7.539, 21.181], [-4.293, 0.243, 21.022], [-0.008, 3.12, 21.208], [-8.532, 5.947, 21.091], [-3.856, 2.799, 21.047], [-12.374, 5.662, 21.114], [-8.139, -0.011, 21.141], [-1.786, 1.554, 21.066], [-10.293, 4.382, 21.137], [-6.065, 7.201, 21.08], [0.042, 1.2, 23.141], [-8.484, 4.104, 22.969], [-4.261, 6.892, 22.886], [-5.783, 3.55, 22.978], [-1.623, 6.341, 23.001], [-10.043, 0.744, 23.114], [-3.582, 4.537, 22.957], [-12.168, 7.361, 23.076], [-7.849, 1.708, 22.963], [-4.64, 1.515, 22.909], [-0.229, 4.474, 23.111], [-8.832, 7.208, 23.038], [-2.503, 0.285, 22.972], [-10.932, 3.107, 23.073], [-6.714, 5.925, 23.0], [-1.951, 2.897, 22.953], [-10.604, 5.645, 23.07], [-6.354, -0.08, 23.051]]}}, {"contact_face": "(001)", "contact_strains_percent": [-0.2, -6.3], "area_angstrom2": 108.3, "formula": "As29Ge54In54Ni114P32", "electron_barrier_eV": 0.0, "hole_barrier_eV": 0.75, "interface_energy_J_per_m2": 0.93, "rough_electron_barriers_at_the_semiconductors_upper_and_lower_faces_from_the_field_in_its_middle_eV": [0.14, -0.14], "k_mesh": [4, 2, 1], "largest_force_eV_per_angstrom": 0.083, "relaxation_settled": true, "thickest_mixed_layer_angstrom": 1.3, "contact_atoms": 168, "contact_atoms_over_3.6_angstrom_from_the_semiconductors": 120, "structure_from_the_learned_potential": {"lattice_angstrom": [[4.247, 4.248, 0.0], [-12.742, 12.744, 0.0], [5.217, -6.646, 45.95]], "species": ["Ge", "Ge", "Ge", "Ge", "Ge", "Ge", "Ni", "Ni", "Ni", "Ni", "Ni", "Ni", "Ni", "Ni", "Ni", "Ni", "Ni", "Ni", "Ge", "Ge", "Ge", "Ge", "Ge", "Ge", "Ni", "Ni", "Ni", "Ni", "Ni", "Ni", "Ni", "Ni", "Ni", "Ni", "Ni", "P", "P", "P", "P", "P", "P", "P", "Ni", "In", "In", "In", "In", "In", "In", "As", "As", "As", "As", "As", "As", "In", "In", "In", "In", "In", "In", "P", "P", "P", "P", "P", "P", "In", "In", "In", "In", "In", "In", "As", "As", "As", "As", "As", "As", "In", "In", "In", "In", "In", "In", "P", "P", "P", "P", "P", "P", "In", "In", "In", "In", "In", "In", "As", "As", "As", "As", "As", "As", "In", "In", "In", "In", "In", "In", "P", "P", "P", "P", "P", "P", "In", "In", "In", "In", "In", "In", "As", "As", "As", "As", "As", "As", "In", "In", "In", "In", "In", "In", "P", "P", "P", "P", "P", "P", "In", "In", "In", "In", "In", "In", "As", "As", "As", "As", "As", "P", "Ni", "Ni", "Ni", "Ni", "Ni", "Ni", "Ge", "Ge", "Ge", "Ge", "Ge", "Ge", "Ni", "Ni", "Ni", "Ni", "Ni", "Ni", "Ni", "Ni", "Ni", "Ni", "Ni", "Ni", "Ge", "Ge", "Ge", "Ge", "Ge", "Ge", "Ni", "Ni", "Ni", "Ni", "Ni", "Ni", "Ni", "Ni", "Ni", "Ni", "Ni", "Ni", "Ge", "Ge", "Ge", "Ge", "Ge", "Ge", "Ni", "Ni", "Ni", "Ni", "Ni", "Ni", "Ni", "Ni", "Ni", "Ni", "Ni", "Ni", "Ge", "Ge", "Ge", "Ge", "Ge", "Ge", "Ni", "Ni", "Ni", "Ni", "Ni", "Ni", "Ni", "Ni", "Ni", "Ni", "Ni", "Ni", "Ge", "Ge", "Ge", "Ge", "Ge", "Ge", "Ni", "Ni", "Ni", "Ni", "Ni", "Ni", "Ni", "Ni", "Ni", "Ni", "Ni", "Ni", "Ge", "Ge", "Ge", "Ge", "Ge", "Ge", "Ni", "Ni", "Ni", "Ni", "Ni", "Ni", "Ni", "Ni", "Ni", "Ni", "Ni", "Ni", "Ge", "Ge", "Ge", "Ge", "Ge", "Ge", "Ni", "Ni", "Ni", "Ni", "Ni", "Ni", "Ni", "Ni", "Ni", "Ni", "Ni", "Ni"], "cartesian_positions_angstrom": [[-2.149, 8.215, -17.534], [-7.785, 10.986, -17.624], [-0.686, 1.125, -17.45], [-7.092, 7.455, -17.536], [-8.493, 14.574, -17.474], [-1.327, 4.659, -17.352], [-5.416, 11.222, -17.271], [-10.366, 10.635, -17.243], [-4.763, 7.756, -17.184], [-4.096, 4.313, -17.062], [1.115, 4.835, -17.046], [-11.031, 14.29, -17.056], [-0.27, 2.984, -16.145], [-6.769, 9.382, -16.272], [-7.575, 12.834, -16.239], [-8.21, 16.438, -16.174], [-1.394, 6.609, -16.068], [-1.932, 10.046, -16.122], [-5.202, 13.135, -16.049], [0.962, 6.835, -15.76], [-10.117, 12.474, -15.828], [-4.41, 9.659, -15.788], [-3.779, 6.195, -15.641], [1.914, 3.263, -15.24], [2.672, 5.437, -15.1], [-2.196, 4.473, -14.969], [-3.589, 11.725, -15.026], [-9.123, 14.397, -14.94], [-8.633, 10.745, -15.007], [-5.336, 7.793, -14.692], [-6.174, 11.353, -14.707], [0.148, 4.928, -14.597], [-0.483, 8.509, -14.552], [0.904, 1.216, -14.552], [-2.885, 8.174, -14.531], [-7.379, 13.126, -14.06], [-7.856, 15.979, -14.021], [-6.986, 9.41, -14.062], [-0.599, 2.798, -13.93], [-1.352, 6.492, -13.832], [-1.987, 10.11, -13.857], [-10.229, 10.643, -13.494], [-6.732, 7.709, -12.722], [-4.958, 11.806, -12.489], [-4.092, 8.299, -12.23], [-4.169, 4.275, -12.128], [-0.019, 0.564, -12.112], [-0.034, 4.654, -12.05], [-8.736, 12.524, -11.96], [2.13, 4.368, -10.588], [-6.317, 8.423, -10.577], [-2.116, 4.312, -10.49], [-6.496, 12.64, -10.5], [-2.056, 8.474, -10.512], [-10.778, 12.859, -10.416], [-6.372, 10.538, -8.959], [-10.626, 10.607, -8.965], [-2.138, 6.42, -8.917], [-2.114, 10.606, -8.965], [2.141, 2.242, -8.924], [2.122, 6.426, -8.932], [-4.247, 10.62, -7.501], [-8.495, 10.62, -7.501], [0.0, 6.372, -7.501], [-4.247, 6.372, -7.501], [-8.495, 14.868, -7.501], [0.0, 2.124, -7.501], [-4.247, 12.744, -6.048], [-8.495, 12.744, -6.048], [0.0, 8.496, -6.048], [-4.247, 8.496, -6.048], [0.0, 0.0, -6.048], [0.0, 4.248, -6.048], [-6.371, 12.744, -4.501], [-10.618, 12.744, -4.501], [-2.124, 8.496, -4.501], [-6.371, 8.496, -4.501], [2.124, 4.248, -4.501], [-2.124, 4.248, -4.501], [-6.371, 10.62, -2.952], [-10.618, 10.62, -2.952], [-2.124, 6.372, -2.952], [-2.124, 10.62, -2.952], [2.124, 2.124, -2.952], [2.124, 6.372, -2.952], [-4.247, 10.62, -1.5], [-8.495, 10.62, -1.5], [0.0, 6.372, -1.5], [-4.247, 6.372, -1.5], [-8.495, 14.868, -1.5], [0.0, 2.124, -1.5], [-4.247, 12.744, -0.047], [-8.495, 12.744, -0.047], [0.0, 8.496, -0.047], [-4.247, 8.496, -0.047], [0.0, 0.0, -0.047], [0.0, 4.248, -0.047], [-6.371, 12.744, 1.5], [-10.618, 12.744, 1.5], [-2.124, 8.496, 1.5], [-6.371, 8.496, 1.5], [2.124, 4.248, 1.5], [-2.124, 4.248, 1.5], [-6.371, 10.62, 3.048], [-10.618, 10.62, 3.048], [-2.124, 6.372, 3.048], [-2.124, 10.62, 3.048], [2.124, 2.124, 3.048], [2.124, 6.372, 3.048], [-4.247, 10.62, 4.501], [-8.495, 10.62, 4.501], [0.0, 6.372, 4.501], [-4.247, 6.372, 4.501], [-8.495, 14.868, 4.501], [0.0, 2.124, 4.501], [-4.247, 12.744, 5.954], [-8.495, 12.744, 5.954], [0.0, 8.496, 5.954], [-4.247, 8.496, 5.954], [0.0, 0.0, 5.954], [0.0, 4.248, 5.954], [-6.371, 12.744, 7.501], [-10.618, 12.744, 7.501], [-2.124, 8.496, 7.501], [-6.371, 8.496, 7.501], [2.124, 4.248, 7.501], [-2.124, 4.248, 7.501], [-6.427, 10.598, 9.039], [-10.598, 10.649, 9.024], [-2.15, 6.372, 9.023], [-2.252, 10.615, 9.039], [2.191, 2.129, 9.095], [2.213, 6.369, 9.049], [0.029, 6.355, 10.398], [-4.335, 6.32, 10.397], [-8.523, 10.639, 10.506], [-4.356, 10.605, 10.562], [-8.396, 14.943, 10.573], [0.071, 2.086, 10.596], [-0.054, 8.458, 11.843], [-7.829, 12.748, 11.908], [-4.469, 8.401, 11.897], [0.08, 4.291, 11.933], [-4.913, 12.791, 11.944], [-12.426, 12.748, 12.207], [-2.25, 8.098, 13.343], [-2.154, 4.48, 13.402], [-6.72, 7.547, 13.452], [-10.105, 14.301, 13.463], [2.177, 4.948, 13.591], [-8.126, 10.873, 13.992], [-8.321, 8.845, 14.418], [-9.13, 16.119, 14.571], [-8.73, 12.812, 14.582], [-2.695, 9.854, 14.718], [-1.802, 2.679, 14.743], [-2.228, 6.316, 14.782], [-5.139, 9.446, 14.83], [0.532, 2.96, 15.092], [-11.129, 12.172, 15.023], [-6.325, 12.948, 15.032], [-4.664, 5.943, 15.177], [0.077, 6.577, 15.238], [-6.887, 10.758, 15.782], [-10.422, 14.278, 15.838], [1.698, 4.824, 15.902], [-9.443, 10.644, 15.869], [-6.33, 7.717, 15.876], [-3.206, 4.327, 16.065], [-3.817, 7.933, 16.076], [-4.528, 11.357, 16.051], [-1.405, 8.249, 16.386], [-7.788, 14.525, 16.247], [-0.79, 4.652, 16.415], [-0.068, 1.005, 16.359], [-7.934, 9.069, 17.15], [3.259, 3.296, 17.113], [-8.641, 12.517, 17.12], [-2.993, 9.92, 17.209], [-1.679, 2.608, 17.189], [-2.383, 6.27, 17.283], [-5.446, 9.465, 17.498], [-6.139, 12.91, 17.456], [-11.011, 12.234, 17.448], [-4.8, 6.041, 17.582], [0.902, 3.017, 17.536], [0.235, 6.628, 17.63], [-9.753, 14.167, 18.44], [2.268, 4.954, 18.481], [-2.624, 4.308, 18.563], [-3.397, 7.968, 18.563], [-4.172, 11.458, 18.567], [-9.095, 10.657, 18.487], [0.655, 1.1, 18.811], [-0.061, 4.698, 18.878], [-0.738, 8.349, 18.877], [-5.71, 7.669, 18.946], [-6.46, 11.094, 18.868], [-7.179, 14.596, 18.774], [-8.787, 16.139, 19.654], [-0.946, 2.681, 19.661], [-1.649, 6.341, 19.676], [-2.381, 9.93, 19.685], [-7.383, 9.164, 19.706], [-8.087, 12.639, 19.669], [1.506, 3.046, 20.099], [0.833, 6.635, 20.154], [-4.126, 5.994, 20.161], [-4.871, 9.555, 20.176], [-5.624, 13.04, 20.093], [-10.556, 12.256, 20.048], [-9.634, 14.217, 20.924], [2.434, 5.022, 20.925], [-2.507, 4.388, 20.952], [-3.214, 7.989, 20.963], [-3.953, 11.525, 20.99], [-8.93, 10.739, 20.956], [0.522, 1.056, 21.252], [-0.173, 4.629, 21.278], [-0.88, 8.241, 21.291], [-5.862, 7.566, 21.338], [-6.597, 11.085, 21.304], [-7.308, 14.56, 21.253], [3.477, 3.366, 22.256], [-1.493, 2.686, 22.234], [-2.207, 6.299, 22.251], [-2.906, 9.869, 22.298], [-7.848, 9.149, 22.332], [-8.555, 12.614, 22.295], [0.848, 2.952, 22.572], [0.136, 6.543, 22.567], [-4.812, 5.892, 22.603], [-5.513, 9.461, 22.636], [-6.224, 12.966, 22.63], [-11.177, 12.174, 22.608], [-10.261, 14.147, 23.447], [1.757, 4.943, 23.388], [-3.204, 4.289, 23.38], [-3.904, 7.876, 23.432], [-4.593, 11.429, 23.488], [-9.539, 10.662, 23.513], [-0.002, 1.042, 23.843], [-0.737, 4.622, 23.831], [-1.432, 8.217, 23.857], [-6.37, 7.525, 23.908], [-7.054, 11.048, 23.907], [-7.777, 14.521, 23.893], [3.32, 3.333, 24.693], [-1.633, 2.621, 24.65], [-2.341, 6.225, 24.666], [-3.036, 9.789, 24.727], [-7.977, 9.093, 24.778], [-8.68, 12.556, 24.759], [0.975, 3.033, 24.991], [0.274, 6.617, 24.966], [-4.668, 5.952, 25.019], [-5.37, 9.503, 25.061], [-6.062, 13.006, 25.1], [-11.022, 12.234, 25.062], [-9.723, 14.201, 26.024], [2.263, 4.981, 25.976], [-2.67, 4.312, 25.933], [-3.352, 7.886, 26.014], [-4.055, 11.438, 26.067], [-9.038, 10.707, 26.136], [0.671, 1.147, 26.336], [-0.086, 4.704, 26.267], [-0.772, 8.281, 26.295], [-5.704, 7.591, 26.393], [-6.399, 11.134, 26.454], [-7.13, 14.622, 26.446], [-8.774, 16.201, 27.206], [-0.986, 2.709, 27.11], [-1.686, 6.297, 27.175], [-2.363, 9.868, 27.247], [-7.326, 9.153, 27.281], [-8.042, 12.654, 27.355], [1.482, 3.074, 27.565], [0.785, 6.606, 27.511], [-4.156, 5.979, 27.573], [-4.808, 9.493, 27.562], [-5.596, 13.066, 27.751], [-10.532, 12.293, 27.694]]}, "structure_relaxed_in_r2scan": {"lattice_angstrom": [[4.247, 4.248, 0.0], [-12.742, 12.744, 0.0], [5.209, -6.656, 45.974]], "species": ["Ge", "Ge", "Ge", "Ge", "Ge", "Ge", "Ni", "Ni", "Ni", "Ni", "Ni", "Ni", "Ni", "Ni", "Ni", "Ni", "Ni", "Ni", "Ge", "Ge", "Ge", "Ge", "Ge", "Ge", "Ni", "Ni", "Ni", "Ni", "Ni", "Ni", "Ni", "Ni", "Ni", "Ni", "Ni", "P", "P", "P", "P", "P", "P", "P", "Ni", "In", "In", "In", "In", "In", "In", "As", "As", "As", "As", "As", "As", "In", "In", "In", "In", "In", "In", "P", "P", "P", "P", "P", "P", "In", "In", "In", "In", "In", "In", "As", "As", "As", "As", "As", "As", "In", "In", "In", "In", "In", "In", "P", "P", "P", "P", "P", "P", "In", "In", "In", "In", "In", "In", "As", "As", "As", "As", "As", "As", "In", "In", "In", "In", "In", "In", "P", "P", "P", "P", "P", "P", "In", "In", "In", "In", "In", "In", "As", "As", "As", "As", "As", "As", "In", "In", "In", "In", "In", "In", "P", "P", "P", "P", "P", "P", "In", "In", "In", "In", "In", "In", "As", "As", "As", "As", "As", "P", "Ni", "Ni", "Ni", "Ni", "Ni", "Ni", "Ge", "Ge", "Ge", "Ge", "Ge", "Ge", "Ni", "Ni", "Ni", "Ni", "Ni", "Ni", "Ni", "Ni", "Ni", "Ni", "Ni", "Ni", "Ge", "Ge", "Ge", "Ge", "Ge", "Ge", "Ni", "Ni", "Ni", "Ni", "Ni", "Ni", "Ni", "Ni", "Ni", "Ni", "Ni", "Ni", "Ge", "Ge", "Ge", "Ge", "Ge", "Ge", "Ni", "Ni", "Ni", "Ni", "Ni", "Ni", "Ni", "Ni", "Ni", "Ni", "Ni", "Ni", "Ge", "Ge", "Ge", "Ge", "Ge", "Ge", "Ni", "Ni", "Ni", "Ni", "Ni", "Ni", "Ni", "Ni", "Ni", "Ni", "Ni", "Ni", "Ge", "Ge", "Ge", "Ge", "Ge", "Ge", "Ni", "Ni", "Ni", "Ni", "Ni", "Ni", "Ni", "Ni", "Ni", "Ni", "Ni", "Ni", "Ge", "Ge", "Ge", "Ge", "Ge", "Ge", "Ni", "Ni", "Ni", "Ni", "Ni", "Ni", "Ni", "Ni", "Ni", "Ni", "Ni", "Ni", "Ge", "Ge", "Ge", "Ge", "Ge", "Ge", "Ni", "Ni", "Ni", "Ni", "Ni", "Ni", "Ni", "Ni", "Ni", "Ni", "Ni", "Ni"], "cartesian_positions_angstrom": [[-2.115, 8.23, -17.544], [-7.747, 11.014, -17.667], [-0.651, 1.128, -17.471], [-7.051, 7.471, -17.563], [-8.477, 14.587, -17.478], [-1.305, 4.684, -17.368], [-5.382, 11.218, -17.282], [-10.369, 10.639, -17.259], [-4.735, 7.785, -17.182], [-4.073, 4.322, -17.065], [1.156, 4.794, -17.053], [-11.024, 14.324, -17.059], [-0.327, 2.987, -16.151], [-6.814, 9.399, -16.3], [-7.629, 12.825, -16.203], [-8.255, 16.43, -16.144], [-1.417, 6.608, -16.049], [-1.968, 10.054, -16.113], [-5.233, 13.14, -16.059], [0.964, 6.811, -15.79], [-10.131, 12.5, -15.862], [-4.436, 9.673, -15.758], [-3.795, 6.191, -15.632], [1.898, 3.256, -15.259], [2.684, 5.414, -15.085], [-2.206, 4.445, -14.959], [-3.608, 11.75, -15.044], [-9.119, 14.391, -14.898], [-8.639, 10.74, -15.0], [-5.37, 7.794, -14.703], [-6.172, 11.34, -14.704], [0.151, 4.941, -14.596], [-0.496, 8.502, -14.561], [0.923, 1.208, -14.545], [-2.897, 8.168, -14.543], [-7.37, 13.098, -14.04], [-7.86, 15.98, -14.002], [-6.982, 9.394, -14.069], [-0.596, 2.8, -13.931], [-1.398, 6.475, -13.815], [-2.005, 10.094, -13.844], [-10.238, 10.642, -13.488], [-6.756, 7.678, -12.726], [-4.97, 11.833, -12.51], [-4.09, 8.334, -12.276], [-4.15, 4.246, -12.168], [-0.027, 0.609, -12.129], [-0.029, 4.636, -12.065], [-8.737, 12.566, -11.936], [2.137, 4.356, -10.587], [-6.281, 8.421, -10.591], [-2.111, 4.297, -10.496], [-6.488, 12.654, -10.486], [-2.054, 8.464, -10.537], [-10.796, 12.855, -10.415], [-6.373, 10.53, -8.968], [-10.624, 10.605, -8.965], [-2.137, 6.416, -8.93], [-2.111, 10.594, -8.983], [2.143, 2.243, -8.93], [2.122, 6.415, -8.942], [-4.247, 10.62, -7.501], [-8.495, 10.62, -7.501], [0.0, 6.372, -7.501], [-4.247, 6.372, -7.501], [-8.495, 14.868, -7.501], [0.0, 2.124, -7.501], [-4.247, 12.744, -6.048], [-8.495, 12.744, -6.048], [0.0, 8.496, -6.048], [-4.247, 8.496, -6.048], [0.0, 0.0, -6.048], [0.0, 4.248, -6.048], [-6.371, 12.744, -4.501], [-10.618, 12.744, -4.501], [-2.124, 8.496, -4.501], [-6.371, 8.496, -4.501], [2.124, 4.248, -4.501], [-2.124, 4.248, -4.501], [-6.371, 10.62, -2.952], [-10.618, 10.62, -2.952], [-2.124, 6.372, -2.952], [-2.124, 10.62, -2.952], [2.124, 2.124, -2.952], [2.124, 6.372, -2.952], [-4.247, 10.62, -1.5], [-8.495, 10.62, -1.5], [0.0, 6.372, -1.5], [-4.247, 6.372, -1.5], [-8.495, 14.868, -1.5], [0.0, 2.124, -1.5], [-4.247, 12.744, -0.047], [-8.495, 12.744, -0.047], [0.0, 8.496, -0.047], [-4.247, 8.496, -0.047], [0.0, 0.0, -0.047], [0.0, 4.248, -0.047], [-6.371, 12.744, 1.5], [-10.618, 12.744, 1.5], [-2.124, 8.496, 1.5], [-6.371, 8.496, 1.5], [2.124, 4.248, 1.5], [-2.124, 4.248, 1.5], [-6.371, 10.62, 3.048], [-10.618, 10.62, 3.048], [-2.124, 6.372, 3.048], [-2.124, 10.62, 3.048], [2.124, 2.124, 3.048], [2.124, 6.372, 3.048], [-4.247, 10.62, 4.501], [-8.495, 10.62, 4.501], [0.0, 6.372, 4.501], [-4.247, 6.372, 4.501], [-8.495, 14.868, 4.501], [0.0, 2.124, 4.501], [-4.247, 12.744, 5.954], [-8.495, 12.744, 5.954], [0.0, 8.496, 5.954], [-4.247, 8.496, 5.954], [0.0, 0.0, 5.954], [0.0, 4.248, 5.954], [-6.371, 12.744, 7.501], [-10.618, 12.744, 7.501], [-2.124, 8.496, 7.501], [-6.371, 8.496, 7.501], [2.124, 4.248, 7.501], [-2.124, 4.248, 7.501], [-6.435, 10.599, 9.05], [-10.604, 10.646, 9.04], [-2.144, 6.372, 9.032], [-2.258, 10.613, 9.048], [2.186, 2.128, 9.105], [2.215, 6.369, 9.053], [0.034, 6.367, 10.412], [-4.332, 6.327, 10.401], [-8.527, 10.652, 10.514], [-4.357, 10.617, 10.561], [-8.407, 14.936, 10.588], [0.058, 2.086, 10.589], [-0.052, 8.474, 11.86], [-7.857, 12.748, 11.94], [-4.477, 8.411, 11.889], [0.093, 4.289, 11.925], [-4.937, 12.812, 11.943], [-12.406, 12.745, 12.213], [-2.25, 8.121, 13.325], [-2.132, 4.501, 13.391], [-6.721, 7.57, 13.422], [-10.25, 14.364, 13.482], [2.191, 4.937, 13.574], [-8.07, 10.921, 14.061], [-8.347, 8.86, 14.393], [-9.115, 16.101, 14.589], [-8.805, 12.873, 14.533], [-2.691, 9.88, 14.709], [-1.812, 2.674, 14.702], [-2.216, 6.338, 14.76], [-5.127, 9.448, 14.803], [0.522, 2.923, 15.03], [-11.128, 12.173, 14.995], [-6.353, 12.932, 15.01], [-4.673, 5.962, 15.194], [0.078, 6.568, 15.228], [-6.841, 10.719, 15.845], [-10.427, 14.267, 15.869], [1.695, 4.808, 15.869], [-9.424, 10.667, 15.841], [-6.318, 7.745, 15.859], [-3.2, 4.326, 16.024], [-3.798, 7.937, 16.067], [-4.5, 11.352, 16.031], [-1.386, 8.252, 16.381], [-7.783, 14.534, 16.221], [-0.781, 4.654, 16.417], [-0.064, 0.992, 16.409], [-7.94, 9.056, 17.162], [3.25, 3.285, 17.121], [-8.624, 12.516, 17.095], [-2.98, 9.924, 17.209], [-1.681, 2.602, 17.156], [-2.376, 6.268, 17.262], [-5.402, 9.422, 17.51], [-6.146, 12.914, 17.434], [-11.005, 12.212, 17.444], [-4.791, 6.021, 17.598], [0.872, 3.022, 17.532], [0.22, 6.631, 17.628], [-9.717, 14.145, 18.435], [2.271, 4.96, 18.461], [-2.606, 4.302, 18.529], [-3.382, 7.954, 18.557], [-4.146, 11.45, 18.576], [-9.057, 10.665, 18.487], [0.693, 1.104, 18.802], [-0.039, 4.707, 18.881], [-0.706, 8.352, 18.906], [-5.688, 7.659, 18.973], [-6.438, 11.093, 18.842], [-7.139, 14.592, 18.773], [-8.756, 16.136, 19.605], [-0.914, 2.68, 19.615], [-1.633, 6.34, 19.629], [-2.363, 9.922, 19.657], [-7.357, 9.166, 19.683], [-8.056, 12.64, 19.651], [1.528, 3.04, 20.13], [0.853, 6.634, 20.179], [-4.122, 6.005, 20.205], [-4.856, 9.555, 20.197], [-5.609, 13.039, 20.094], [-10.536, 12.249, 20.069], [-9.603, 14.215, 20.904], [2.467, 5.026, 20.89], [-2.485, 4.398, 20.916], [-3.186, 7.994, 20.948], [-3.939, 11.534, 20.984], [-8.904, 10.738, 20.948], [0.545, 1.047, 21.262], [-0.159, 4.633, 21.284], [-0.858, 8.244, 21.313], [-5.853, 7.575, 21.367], [-6.571, 11.087, 21.311], [-7.286, 14.553, 21.264], [3.463, 3.359, 22.232], [-1.514, 2.684, 22.207], [-2.229, 6.292, 22.234], [-2.934, 9.864, 22.291], [-7.858, 9.145, 22.334], [-8.567, 12.609, 22.293], [0.812, 2.942, 22.579], [0.103, 6.534, 22.577], [-4.846, 5.888, 22.625], [-5.536, 9.459, 22.657], [-6.245, 12.956, 22.643], [-11.203, 12.158, 22.626], [-10.288, 14.142, 23.401], [1.733, 4.938, 23.326], [-3.224, 4.285, 23.329], [-3.93, 7.871, 23.411], [-4.613, 11.43, 23.469], [-9.556, 10.654, 23.487], [-0.027, 1.028, 23.886], [-0.763, 4.627, 23.865], [-1.45, 8.216, 23.898], [-6.393, 7.514, 23.96], [-7.071, 11.042, 23.946], [-7.804, 14.514, 23.939], [3.276, 3.322, 24.675], [-1.66, 2.616, 24.626], [-2.363, 6.228, 24.654], [-3.062, 9.774, 24.726], [-8.002, 9.091, 24.788], [-8.702, 12.54, 24.758], [0.939, 3.036, 24.998], [0.266, 6.619, 24.971], [-4.677, 5.949, 25.045], [-5.393, 9.495, 25.083], [-6.083, 13.005, 25.122], [-11.038, 12.228, 25.08], [-9.689, 14.2, 26.014], [2.275, 4.987, 25.959], [-2.659, 4.324, 25.91], [-3.35, 7.884, 26.015], [-4.044, 11.432, 26.055], [-9.047, 10.711, 26.138], [0.706, 1.157, 26.366], [-0.067, 4.725, 26.29], [-0.759, 8.283, 26.319], [-5.702, 7.59, 26.423], [-6.383, 11.141, 26.481], [-7.122, 14.622, 26.484], [-8.765, 16.214, 27.182], [-0.974, 2.717, 27.055], [-1.693, 6.301, 27.167], [-2.359, 9.864, 27.245], [-7.333, 9.16, 27.263], [-8.033, 12.646, 27.358], [1.514, 3.079, 27.576], [0.8, 6.615, 27.54], [-4.158, 5.985, 27.629], [-4.789, 9.486, 27.575], [-5.581, 13.057, 27.812], [-10.52, 12.302, 27.726]]}}, {"contact_face": "(100)", "contact_strains_percent": [6.2, -6.4], "area_angstrom2": 108.3, "formula": "As30Ge39In60Ni83P31", "electron_barrier_eV": 0.06, "hole_barrier_eV": 0.69, "interface_energy_J_per_m2": 0.83, "k_mesh": [4, 2, 1], "largest_force_eV_per_angstrom": 0.044, "relaxation_settled": true, "thickest_mixed_layer_angstrom": 1.4, "contact_atoms": 122, "contact_atoms_over_3.6_angstrom_from_the_semiconductors": 78, "structure_from_the_learned_potential": {"lattice_angstrom": [[8.495, 0.0, 0.0], [0.0, 12.744, 0.0], [-2.1, -6.305, 43.785]], "species": ["Ni", "Ni", "Ni", "Ni", "Ni", "Ni", "Ni", "Ni", "Ge", "Ni", "Ni", "Ni", "Ge", "Ge", "Ni", "Ni", "Ge", "Ge", "P", "Ge", "Ni", "Ge", "Ni", "Ni", "Ni", "Ni", "Ni", "Ni", "Ni", "Ni", "Ni", "P", "P", "P", "P", "P", "In", "In", "In", "In", "In", "In", "As", "As", "As", "As", "As", "As", "In", "In", "In", "In", "In", "In", "P", "P", "P", "P", "P", "P", "In", "In", "In", "In", "In", "In", "As", "As", "As", "As", "As", "As", "In", "In", "In", "In", "In", "In", "P", "P", "P", "P", "P", "P", "In", "In", "In", "In", "In", "In", "As", "As", "As", "As", "As", "As", "In", "In", "In", "In", "In", "In", "P", "P", "P", "P", "P", "P", "In", "In", "In", "In", "In", "In", "As", "As", "As", "As", "As", "As", "In", "In", "In", "In", "In", "In", "P", "P", "P", "P", "P", "P", "In", "In", "In", "In", "In", "In", "As", "As", "As", "As", "As", "As", "In", "In", "In", "In", "In", "In", "P", "Ni", "Ni", "Ni", "Ni", "Ni", "Ge", "Ni", "Ge", "Ge", "Ge", "Ge", "Ni", "Ni", "Ge", "Ge", "Ge", "Ni", "Ni", "Ni", "Ni", "Ni", "Ni", "Ni", "Ni", "Ni", "Ni", "Ni", "Ni", "Ni", "Ni", "Ni", "Ni", "Ge", "Ge", "Ge", "Ge", "Ge", "Ge", "Ge", "Ge", "Ni", "Ni", "Ni", "Ni", "Ni", "Ni", "Ni", "Ni", "Ni", "Ni", "Ni", "Ni", "Ni", "Ni", "Ni", "Ni", "Ge", "Ge", "Ge", "Ge", "Ge", "Ge", "Ge", "Ge", "Ni", "Ni", "Ni", "Ni", "Ni", "Ni", "Ni", "Ni", "Ni", "Ni", "Ni", "Ni", "Ni", "Ni", "Ni", "Ni", "Ge", "Ge", "Ge", "Ge", "Ge", "Ge", "Ge", "Ge", "Ni", "Ni", "Ni", "Ni"], "cartesian_positions_angstrom": [[1.582, 7.682, -17.334], [3.664, 4.472, -17.242], [5.858, 1.11, -17.113], [7.595, 11.088, -17.092], [0.129, 4.677, -16.892], [2.277, 1.447, -16.816], [6.342, 7.92, -16.803], [4.589, 11.273, -16.617], [8.45, 9.123, -16.226], [6.508, 3.516, -16.017], [2.29, 9.908, -16.093], [8.32, 0.516, -15.928], [2.036, 5.718, -15.971], [4.356, 2.563, -15.999], [4.22, 6.75, -15.931], [8.337, 6.873, -15.612], [4.487, 8.988, -15.584], [2.272, 12.191, -15.47], [8.453, 2.651, -15.319], [6.286, 5.73, -15.378], [2.002, 3.503, -15.424], [6.261, 12.324, -15.263], [6.495, 10.01, -15.017], [4.155, 0.585, -14.712], [0.335, 11.126, -14.674], [4.269, 4.567, -14.653], [2.155, 7.612, -14.602], [8.27, 4.687, -14.47], [1.474, 1.378, -14.303], [4.032, 10.748, -14.133], [0.074, 8.772, -13.911], [2.048, 9.828, -13.882], [3.316, 2.483, -13.784], [3.893, 6.606, -13.676], [0.498, 6.61, -13.508], [7.381, 10.4, -13.088], [4.458, 8.848, -12.304], [0.164, 0.04, -12.396], [4.304, 12.497, -12.218], [8.481, 4.192, -12.063], [4.131, 4.381, -12.045], [0.028, 8.344, -11.417], [6.476, 0.079, -10.687], [2.173, 12.691, -10.604], [6.308, 4.241, -10.551], [2.057, 4.238, -10.452], [2.389, 8.515, -10.429], [6.214, 8.482, -10.328], [6.38, 10.746, -8.979], [6.359, 2.088, -8.983], [6.351, 6.302, -8.902], [2.129, 10.652, -8.935], [2.125, 2.035, -8.979], [2.135, 6.389, -8.924], [8.495, 10.62, -7.501], [8.495, 2.124, -7.501], [8.495, 6.372, -7.501], [4.247, 10.62, -7.501], [4.247, 2.124, -7.501], [4.247, 6.372, -7.501], [0.0, 0.0, -6.048], [0.0, 4.248, -6.048], [0.0, 8.496, -6.048], [4.247, 0.0, -6.048], [4.247, 4.248, -6.048], [4.247, 8.496, -6.048], [6.371, 12.744, -4.501], [6.371, 4.248, -4.501], [6.371, 8.496, -4.501], [2.124, 12.744, -4.501], [2.124, 4.248, -4.501], [2.124, 8.496, -4.501], [6.371, 10.62, -2.952], [6.371, 2.124, -2.952], [6.371, 6.372, -2.952], [2.124, 10.62, -2.952], [2.124, 2.124, -2.952], [2.124, 6.372, -2.952], [8.495, 10.62, -1.5], [8.495, 2.124, -1.5], [8.495, 6.372, -1.5], [4.247, 10.62, -1.5], [4.247, 2.124, -1.5], [4.247, 6.372, -1.5], [0.0, 0.0, -0.047], [0.0, 4.248, -0.047], [0.0, 8.496, -0.047], [4.247, 0.0, -0.047], [4.247, 4.248, -0.047], [4.247, 8.496, -0.047], [6.371, 12.744, 1.5], [6.371, 4.248, 1.5], [6.371, 8.496, 1.5], [2.124, 12.744, 1.5], [2.124, 4.248, 1.5], [2.124, 8.496, 1.5], [6.371, 10.62, 3.048], [6.371, 2.124, 3.048], [6.371, 6.372, 3.048], [2.124, 10.62, 3.048], [2.124, 2.124, 3.048], [2.124, 6.372, 3.048], [8.495, 10.62, 4.501], [8.495, 2.124, 4.501], [8.495, 6.372, 4.501], [4.247, 10.62, 4.501], [4.247, 2.124, 4.501], [4.247, 6.372, 4.501], [0.0, 0.0, 5.954], [0.0, 4.248, 5.954], [0.0, 8.496, 5.954], [4.247, 0.0, 5.954], [4.247, 4.248, 5.954], [4.247, 8.496, 5.954], [6.371, 12.744, 7.501], [6.371, 4.248, 7.501], [6.371, 8.496, 7.501], [2.124, 12.744, 7.501], [2.124, 4.248, 7.501], [2.124, 8.496, 7.501], [6.36, 10.622, 9.01], [6.364, 2.151, 9.087], [6.404, 6.347, 9.062], [2.114, 10.623, 9.007], [2.128, 2.144, 9.069], [2.084, 6.355, 9.037], [4.234, 10.599, 10.432], [4.225, 6.256, 10.441], [-0.007, 10.632, 10.446], [4.231, 2.231, 10.564], [0.017, 2.167, 10.566], [0.019, 6.309, 10.567], [4.217, 8.399, 11.757], [4.232, 0.009, 11.818], [0.015, 8.523, 11.883], [8.489, -0.013, 11.915], [0.063, 4.222, 12.151], [4.222, 4.336, 12.162], [6.304, 8.426, 13.299], [2.176, 8.521, 13.362], [6.33, 12.701, 13.399], [2.146, 12.68, 13.428], [6.415, 4.352, 13.694], [2.133, 4.265, 13.94], [5.794, 10.504, 14.763], [5.806, 2.062, 14.845], [2.436, 10.597, 15.023], [2.665, 1.886, 15.07], [6.64, 6.612, 15.163], [1.676, 6.738, 15.184], [8.433, 10.065, 15.956], [2.261, 4.773, 16.71], [0.082, 8.013, 16.811], [4.421, 1.746, 16.916], [6.736, 11.138, 17.004], [4.315, 10.069, 16.923], [4.209, 5.945, 17.362], [2.281, 0.45, 17.466], [0.145, 12.349, 17.49], [6.423, 2.798, 17.531], [2.302, 9.049, 17.526], [4.481, 12.259, 17.505], [6.329, 6.825, 17.626], [0.099, 3.586, 17.696], [0.01, 5.815, 17.659], [2.272, 2.684, 17.823], [6.394, 9.066, 17.952], [2.1, 6.846, 18.121], [0.23, 10.073, 18.222], [6.475, 0.564, 18.225], [4.315, 3.805, 18.262], [4.324, 8.048, 18.767], [2.634, 11.112, 18.755], [0.252, 1.5, 18.9], [6.615, 4.734, 18.904], [5.666, 10.998, 19.255], [1.779, 4.544, 19.291], [3.885, 1.315, 19.331], [8.081, 7.68, 19.314], [3.928, 5.748, 19.836], [8.091, 12.028, 19.895], [1.807, 8.862, 19.849], [6.046, 2.529, 19.924], [1.846, 0.192, 20.044], [3.885, 9.847, 20.278], [8.236, 3.459, 20.138], [6.048, 6.669, 20.104], [8.155, 9.807, 20.518], [1.78, 6.648, 20.468], [5.993, 0.298, 20.506], [3.92, 3.496, 20.535], [6.015, 8.881, 20.711], [8.181, 5.648, 20.823], [3.915, 12.056, 20.902], [1.832, 2.428, 20.733], [1.646, 10.899, 21.362], [3.75, 7.738, 21.401], [7.979, 1.381, 21.401], [5.903, 4.571, 21.412], [6.55, 11.138, 21.849], [0.257, 7.93, 21.873], [4.452, 1.591, 21.91], [2.332, 4.766, 21.854], [2.194, 0.414, 22.425], [4.329, 10.017, 22.556], [0.091, 3.625, 22.503], [6.459, 6.84, 22.432], [0.065, 12.208, 22.68], [2.212, 9.036, 22.774], [6.444, 2.69, 22.77], [4.341, 5.879, 22.713], [6.452, 9.038, 23.055], [0.059, 5.847, 23.13], [4.307, 12.231, 23.19], [2.21, 2.637, 23.046], [0.088, 9.993, 23.325], [2.201, 6.813, 23.349], [6.451, 0.461, 23.372], [4.316, 3.66, 23.328], [2.318, 11.13, 24.016], [4.481, 7.991, 24.008], [0.277, 1.539, 23.938], [6.548, 4.835, 24.02], [5.852, 10.869, 24.472], [7.923, 7.702, 24.472], [3.69, 1.369, 24.456], [1.654, 4.522, 24.429], [8.109, 12.037, 25.008], [1.778, 8.837, 25.109], [5.925, 2.579, 25.122], [3.85, 5.722, 24.978], [1.736, 0.261, 25.408], [3.916, 9.793, 25.437], [8.15, 3.454, 25.252], [5.959, 6.691, 25.452], [8.112, 9.807, 25.634], [1.708, 6.601, 25.649], [5.939, 0.309, 25.669], [3.784, 3.536, 25.629], [6.026, 8.848, 26.192], [8.033, 5.625, 26.033], [3.841, 12.034, 26.007], [1.744, 2.481, 25.958]]}, "structure_relaxed_in_r2scan": {"lattice_angstrom": [[8.495, 0.0, 0.0], [0.0, 12.744, 0.0], [-2.126, -6.298, 43.778]], "species": ["Ni", "Ni", "Ni", "Ni", "Ni", "Ni", "Ni", "Ni", "Ge", "Ni", "Ni", "Ni", "Ge", "Ge", "Ni", "Ni", "Ge", "Ge", "P", "Ge", "Ni", "Ge", "Ni", "Ni", "Ni", "Ni", "Ni", "Ni", "Ni", "Ni", "Ni", "P", "P", "P", "P", "P", "In", "In", "In", "In", "In", "In", "As", "As", "As", "As", "As", "As", "In", "In", "In", "In", "In", "In", "P", "P", "P", "P", "P", "P", "In", "In", "In", "In", "In", "In", "As", "As", "As", "As", "As", "As", "In", "In", "In", "In", "In", "In", "P", "P", "P", "P", "P", "P", "In", "In", "In", "In", "In", "In", "As", "As", "As", "As", "As", "As", "In", "In", "In", "In", "In", "In", "P", "P", "P", "P", "P", "P", "In", "In", "In", "In", "In", "In", "As", "As", "As", "As", "As", "As", "In", "In", "In", "In", "In", "In", "P", "P", "P", "P", "P", "P", "In", "In", "In", "In", "In", "In", "As", "As", "As", "As", "As", "As", "In", "In", "In", "In", "In", "In", "P", "Ni", "Ni", "Ni", "Ni", "Ni", "Ge", "Ni", "Ge", "Ge", "Ge", "Ge", "Ni", "Ni", "Ge", "Ge", "Ge", "Ni", "Ni", "Ni", "Ni", "Ni", "Ni", "Ni", "Ni", "Ni", "Ni", "Ni", "Ni", "Ni", "Ni", "Ni", "Ni", "Ge", "Ge", "Ge", "Ge", "Ge", "Ge", "Ge", "Ge", "Ni", "Ni", "Ni", "Ni", "Ni", "Ni", "Ni", "Ni", "Ni", "Ni", "Ni", "Ni", "Ni", "Ni", "Ni", "Ni", "Ge", "Ge", "Ge", "Ge", "Ge", "Ge", "Ge", "Ge", "Ni", "Ni", "Ni", "Ni", "Ni", "Ni", "Ni", "Ni", "Ni", "Ni", "Ni", "Ni", "Ni", "Ni", "Ni", "Ni", "Ge", "Ge", "Ge", "Ge", "Ge", "Ge", "Ge", "Ge", "Ni", "Ni", "Ni", "Ni"], "cartesian_positions_angstrom": [[1.556, 7.677, -17.333], [3.668, 4.445, -17.211], [5.858, 1.13, -17.177], [7.562, 11.085, -17.082], [0.149, 4.703, -16.896], [2.348, 1.456, -16.806], [6.358, 7.941, -16.806], [4.551, 11.239, -16.662], [8.442, 9.132, -16.222], [6.523, 3.531, -16.047], [2.302, 9.887, -16.08], [8.305, 0.526, -15.919], [2.055, 5.725, -15.971], [4.402, 2.548, -15.976], [4.242, 6.76, -15.898], [8.348, 6.877, -15.618], [4.512, 8.993, -15.572], [2.262, 12.171, -15.49], [8.437, 2.657, -15.316], [6.305, 5.735, -15.39], [1.984, 3.5, -15.438], [6.229, 12.329, -15.329], [6.49, 10.03, -14.989], [4.126, 0.561, -14.713], [0.313, 11.146, -14.664], [4.265, 4.577, -14.641], [2.143, 7.617, -14.599], [8.256, 4.696, -14.472], [1.487, 1.365, -14.336], [4.001, 10.737, -14.114], [0.069, 8.767, -13.926], [2.01, 9.843, -13.895], [3.31, 2.491, -13.802], [3.867, 6.599, -13.669], [0.498, 6.607, -13.501], [7.402, 10.385, -13.053], [4.454, 8.827, -12.336], [0.18, 0.03, -12.44], [4.31, 12.516, -12.243], [8.502, 4.175, -12.078], [4.144, 4.377, -12.061], [0.016, 8.355, -11.441], [6.494, 0.076, -10.708], [2.177, 12.707, -10.612], [6.324, 4.235, -10.564], [2.074, 4.237, -10.464], [2.39, 8.509, -10.449], [6.199, 8.472, -10.327], [6.381, 10.745, -8.988], [6.357, 2.083, -8.991], [6.347, 6.293, -8.908], [2.129, 10.649, -8.953], [2.13, 2.043, -8.981], [2.14, 6.392, -8.934], [8.495, 10.62, -7.501], [8.495, 2.124, -7.501], [8.495, 6.372, -7.501], [4.247, 10.62, -7.501], [4.247, 2.124, -7.501], [4.247, 6.372, -7.501], [0.0, 0.0, -6.048], [0.0, 4.248, -6.048], [0.0, 8.496, -6.048], [4.247, 0.0, -6.048], [4.247, 4.248, -6.048], [4.247, 8.496, -6.048], [6.371, 12.744, -4.501], [6.371, 4.248, -4.501], [6.371, 8.496, -4.501], [2.124, 12.744, -4.501], [2.124, 4.248, -4.501], [2.124, 8.496, -4.501], [6.371, 10.62, -2.952], [6.371, 2.124, -2.952], [6.371, 6.372, -2.952], [2.124, 10.62, -2.952], [2.124, 2.124, -2.952], [2.124, 6.372, -2.952], [8.495, 10.62, -1.5], [8.495, 2.124, -1.5], [8.495, 6.372, -1.5], [4.247, 10.62, -1.5], [4.247, 2.124, -1.5], [4.247, 6.372, -1.5], [0.0, 0.0, -0.047], [0.0, 4.248, -0.047], [0.0, 8.496, -0.047], [4.247, 0.0, -0.047], [4.247, 4.248, -0.047], [4.247, 8.496, -0.047], [6.371, 12.744, 1.5], [6.371, 4.248, 1.5], [6.371, 8.496, 1.5], [2.124, 12.744, 1.5], [2.124, 4.248, 1.5], [2.124, 8.496, 1.5], [6.371, 10.62, 3.048], [6.371, 2.124, 3.048], [6.371, 6.372, 3.048], [2.124, 10.62, 3.048], [2.124, 2.124, 3.048], [2.124, 6.372, 3.048], [8.495, 10.62, 4.501], [8.495, 2.124, 4.501], [8.495, 6.372, 4.501], [4.247, 10.62, 4.501], [4.247, 2.124, 4.501], [4.247, 6.372, 4.501], [0.0, 0.0, 5.954], [0.0, 4.248, 5.954], [0.0, 8.496, 5.954], [4.247, 0.0, 5.954], [4.247, 4.248, 5.954], [4.247, 8.496, 5.954], [6.371, 12.744, 7.501], [6.371, 4.248, 7.501], [6.371, 8.496, 7.501], [2.124, 12.744, 7.501], [2.124, 4.248, 7.501], [2.124, 8.496, 7.501], [6.368, 10.619, 9.021], [6.365, 2.148, 9.09], [6.408, 6.347, 9.07], [2.118, 10.622, 9.02], [2.13, 2.142, 9.074], [2.082, 6.354, 9.046], [4.242, 10.606, 10.434], [4.228, 6.262, 10.442], [-0.003, 10.621, 10.453], [4.234, 2.239, 10.56], [0.014, 2.159, 10.556], [0.017, 6.307, 10.571], [4.222, 8.405, 11.768], [4.246, 0.02, 11.825], [0.019, 8.515, 11.908], [8.491, -0.019, 11.92], [0.069, 4.209, 12.154], [4.214, 4.342, 12.177], [6.301, 8.44, 13.313], [2.187, 8.534, 13.37], [6.336, 12.708, 13.409], [2.155, 12.678, 13.41], [6.421, 4.374, 13.691], [2.126, 4.256, 13.926], [5.827, 10.516, 14.81], [5.817, 2.086, 14.858], [2.436, 10.62, 15.053], [2.607, 1.861, 15.116], [6.686, 6.636, 15.188], [1.721, 6.735, 15.187], [8.444, 10.086, 15.947], [2.232, 4.816, 16.776], [0.104, 8.012, 16.81], [4.44, 1.729, 16.927], [6.74, 11.13, 17.058], [4.318, 10.049, 16.926], [4.207, 5.95, 17.368], [2.279, 0.473, 17.47], [0.17, 12.3, 17.522], [6.426, 2.772, 17.563], [2.324, 9.056, 17.559], [4.478, 12.244, 17.528], [6.324, 6.826, 17.645], [0.094, 3.586, 17.672], [0.02, 5.822, 17.68], [2.28, 2.7, 17.853], [6.409, 9.063, 17.999], [2.104, 6.862, 18.15], [0.24, 10.023, 18.229], [6.479, 0.548, 18.246], [4.334, 3.796, 18.255], [4.343, 8.062, 18.779], [2.609, 11.139, 18.775], [0.268, 1.511, 18.871], [6.636, 4.74, 18.902], [5.649, 10.977, 19.292], [1.715, 4.536, 19.315], [3.836, 1.332, 19.35], [8.043, 7.64, 19.336], [3.904, 5.747, 19.815], [8.094, 12.023, 19.887], [1.795, 8.852, 19.864], [6.04, 2.51, 19.921], [1.82, 0.201, 20.068], [3.857, 9.847, 20.282], [8.21, 3.444, 20.147], [6.024, 6.654, 20.117], [8.143, 9.806, 20.509], [1.753, 6.645, 20.473], [5.988, 0.289, 20.511], [3.919, 3.504, 20.525], [6.003, 8.872, 20.706], [8.171, 5.636, 20.83], [3.91, 12.059, 20.888], [1.832, 2.44, 20.725], [1.62, 10.882, 21.362], [3.712, 7.72, 21.396], [7.965, 1.346, 21.391], [5.889, 4.534, 21.41], [6.6, 11.156, 21.858], [0.28, 7.958, 21.884], [4.496, 1.611, 21.903], [2.382, 4.792, 21.852], [2.208, 0.434, 22.406], [4.344, 10.017, 22.547], [0.103, 3.628, 22.483], [6.471, 6.832, 22.421], [0.1, 12.217, 22.713], [2.224, 9.054, 22.787], [6.47, 2.691, 22.791], [4.367, 5.882, 22.713], [6.476, 9.032, 23.025], [0.067, 5.848, 23.128], [4.334, 12.234, 23.172], [2.227, 2.654, 23.03], [0.091, 10.002, 23.341], [2.2, 6.823, 23.335], [6.468, 0.463, 23.364], [4.326, 3.662, 23.32], [2.357, 11.178, 23.998], [4.524, 7.999, 23.981], [0.318, 1.574, 23.946], [6.569, 4.85, 24.029], [5.868, 10.834, 24.45], [7.89, 7.697, 24.471], [3.649, 1.339, 24.444], [1.613, 4.5, 24.443], [8.103, 12.049, 25.016], [1.783, 8.853, 25.103], [5.9, 2.598, 25.14], [3.825, 5.724, 24.96], [1.725, 0.255, 25.436], [3.921, 9.802, 25.402], [8.129, 3.458, 25.268], [5.935, 6.695, 25.454], [8.11, 9.815, 25.639], [1.69, 6.614, 25.627], [5.917, 0.315, 25.642], [3.746, 3.538, 25.598], [6.039, 8.853, 26.201], [8.024, 5.636, 26.021], [3.839, 12.027, 26.015], [1.722, 2.477, 25.979]]}}], "notes_on_the_results": {"notes": ["in cells 1 and 2 the two interfaces together are rich in the semiconductor's anions, as the search could choose among a face's endings and add atoms; a real contact with fewer to draw on could have another barrier", "at electron barriers under 0.10 eV the Fermi level is inside r²SCAN's own conduction band, whose electrons may hold the barrier up", "the search could add or remove atoms at the chemical potentials given, as if from a reservoir, and the interface energy includes what that gained; had the two crystals been their only source, with pure elements left over or the alloy's proportions shifted, the same cells would give 1.08 J/m², or less if those elements reacted in turn", "along (001) this ordered alloy is a stack of pure planes, and the search tried only three of each face's four endings, so which parent compound's layer meets the contact, and a surplus of up to a plane, may come from that limit or from only a slight preference"]}, "run_times": ["structure search with the learned potential PET-MAD, 3 runs (237 to 283 atoms): 1,174 to 2,243 s each on 16 vCPUs (AMD EPYC, Intel Xeon).", "r²SCAN relaxation in our DFT code, 3 runs (237 to 283 atoms): 383 to 484 s each on 60 vCPUs (AMD EPYC, Intel Xeon).", "r²SCAN single point in our DFT code (237 atoms): 1,208 s on 60 vCPUs (AMD EPYC).", "r²SCAN single point in our DFT code, 2 runs (243 to 283 atoms): 388 to 428 s each on 60 vCPUs (AMD EPYC, Intel Xeon)."]}